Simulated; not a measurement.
{"formula": "ZnSnSb2", "space_group": "I-42d", "property": "point defect", "of": {"defect": "interstitial H"}, "method": {"name": "DD-RSH-CAM supercell at one k-point, with the atoms held where r²SCAN+rVV10 left them after a search in PBEsol, and corrected for its size", "program": "Our DFT code for the hybrid's energies, with VASP 6.6.1 for the search and the defect's orbitals, our DFT code for the band gap and the permittivities, and pydefect 0.10.1 for the correction", "known_error": "Hydrogen's levels were 0.13 eV from measured ones on average in eight semiconductors. Those checks against measurement, and any on this hybrid's levels in the notes, took its energies from VASP, and weren't repeated with our DFT code's, which are used here."}, "notes": ["Those differ slightly, which adds to the error of any difference between the runs, and can by itself fail a check.", "Charges from +1 to −1 were calculated, in a supercell of 48 atoms whose images lie 11.8 Å apart. There, at one mean-value k-point, away from Γ, VASP relaxed nine defect structures with PBEsol, and then, with r²SCAN+rVV10, the best at each charge that the defect held. A relaxation stops, often at its first step in the second functional, once it is predicted to gain under 4 meV more in the first or 8 meV in the second, and that gain is counted. One that runs out of steps may have up to 50 meV left. The size correction (after Kumagai and Oba) uses a static permittivity of 15.2 to 15.4 by axis, from our DFT code's perturbation theory with r²SCAN. That functional gives this crystal a direct gap of only 0.26 eV, so the permittivity is a rough one, from a coarse k-mesh that avoids the points of high symmetry.", "Only its likeliest places were calculated, so a lower one may have been missed. Only the nearest neighbours are listed, so longer bonds may be left out.", "The remaining notes are on the crystal's structure and ground state.", "With spin–orbit coupling a gap in r²SCAN+rVV10 is usually too narrow, so it needn't be nearer the real one than the gap without."], "caution": "The crystal's structure or ground state is in some doubt; see the notes after the results.", "structure": {"cell": {"a": 6.277, "c": 12.607}, "sites": [["Zn", "4a", 0, 0, 0], ["Sn", "4b", 0, 0, 0.5], ["Sb", "8d", 0.2234, 0.25, 0.125]], "relaxed_in": "r²SCAN+rVV10", "starting_structure": "a calculated one from the Materials Project"}, "values": {"host_band_gap_eV": 0.65, "stable_charges": [1, -1], "transition_levels": [{"charges": "+1/-1", "above_valence_band_eV": 0.38, "below_conduction_band_eV": 0.27}]}, "ground_state": {"method": "r²SCAN+rVV10", "program": "our DFT code", "energy_above_hull_meV_per_atom": 0, "magnetic_order": "none"}, "notes_on_the_results": {"notes": ["VASP then ran DD-RSH-CAM on two of the defect's structures and on the perfect cell, with the atoms held. Those are the states that were stable in r²SCAN or might become so, and the hybrid hasn't tested any other charge. The valence-band top is the perfect cell's highest level, moved by r²SCAN's step from its k-point to the true top, and the gap of 0.6 eV is DD-RSH-CAM's by our DFT code. Spin–orbit coupling is left out, and may narrow that gap by up to a few tenths of an eV. DD-RSH-CAM's share of exact exchange falls from 100% at short range to 6% at long range, which is the inverse of the crystal's electronic permittivity, and is half way between at 0.4 Å. Our DFT code then ran each of VASP's DD-RSH-CAM supercells again, with its own PAW files, starting from VASP's spins, and sought no other spin. The hybrid's energies and forces, the potentials for its size corrections and the perfect cell's levels are all our DFT code's. VASP's runs give only the shapes and heights of the defect's orbitals, which decide whether a state counts, and the atoms' shares of the spin.", "As the Fermi level rises through the gap, the defect's charge goes from +1 to −1. (+1/−1) lies 0.38 eV above the valence-band top and 0.27 eV below the conduction-band bottom. It takes more than one electron at once (negative U), and there the charge 0 lies 0.27 eV higher by a hydrogen-like estimate.", "Counting from the valence-band top, the study from r²SCAN+rVV10's energies, in HSE06's gap of 0.6 eV, has (+1/−1) at 0.34 eV. That puts (+1/−1) 0.23 eV below HSE06's conduction-band bottom.", "At a charge of +1, it has 1 Sb at 1.75 Å and 1 Zn at 1.82 Å. At a charge of −1, it has 1 Sb at 1.76 Å.", "The remaining notes are on the crystal's structure and ground state.", "In r²SCAN+rVV10, a gap as narrow as this crystal's is often half the real one, or less."]}, "run_times": {"this_property": ["Our DFT code, r²SCAN DFPT permittivity and Born charges with their ground state (8 atoms, 147 k-points, 10×10×10 k-mesh for the density and further k-points of its own for the field's response): 1.7 min on 16 vCPUs (AMD EPYC).", "Our DFT code, RPA@r²SCAN dielectric matrix at one q-point with its ground state (8 atoms, 4 k-points, 1,036 empty bands, 150 eV screening cutoff): 26 s on 16 vCPUs (AMD EPYC).", "Our DFT code, DD-RSH-CAM single point (8 atoms, 75 k-points): 55 s on 16 vCPUs (AMD EPYC).", "Our DFT code, DD-RSH-CAM's screened stand-in single point with band energies, 2 runs (8 atoms, 75 k-points, bands at 3 k-points): 88 to 90 s each on 16 vCPUs (AMD EPYC).", "Our DFT code, r²SCAN single point, 2 runs (8 atoms): 7 s (36 k-points) and 10 s (147 k-points) on 4 vCPUs (AMD EPYC).", "Our DFT code, r²SCAN single point with band energies, 5 runs (8 atoms): from 10 s (75 k-points, bands at 4 k-points) to 23 s (5×5×5 k-mesh, bands at 61 k-points) on 4 vCPUs (AMD EPYC), summing to 68 s.", "Our DFT code, HSE06 single point with band energies, 2 runs (8 atoms, 75 k-points, bands at 3 k-points): 73 s to 1.9 min each on 16 vCPUs (AMD EPYC).", "Our DFT code, r²SCAN DFPT permittivity and Born charges with their ground state (8 atoms, 32 k-points): 4.1 min on 4 vCPUs (AMD EPYC).", "Our DFT code, r²SCAN DFPT Γ-point phonons with their ground state (8 atoms, 32 k-points): 21 min on 4 vCPUs (AMD EPYC).", "pydefect, finite-size charge corrections, 13 runs: 2 to 3 s each on 4 vCPUs, summing to 28 s.", "Our DFT code, DD-RSH-CAM single point of a supercell, 3 runs (1 k-point): from 8.6 min (49 atoms) to 11 min (48 atoms) on 4 vCPUs (Intel Xeon), summing to 29 min.", "Its runs, timed or not, include those on the perfect crystal, and the semilocal search for the defect's structures."]}}